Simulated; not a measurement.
{"formula": "YSc2Ru", "space_group": "P4/mmm", "property": "orbital make-up of the electronic states", "method": {"name": "r²SCAN, with Löwdin's projections of the states", "program": "our DFT code", "known_error": "In our tests on 61 crystals, our DFT code and VASP agreed within 0.05 eV on a centre and 1 point on a share nine times in ten, but another choice of orbitals often changes a share by 10 to 60% of itself, and typically moves a centre by 0.1 eV, or by 0.3 for an early metal's d and 0.7 for a metal's p."}, "notes": ["Our DFT code projects the states on free atoms' orbitals, made orthogonal by Löwdin's method, and our own script averages over energy, so counts and shares are approximate.", "A shell's centre is the mean energy of the middle 80% of its filled states, over all its element's atoms, and its marks are the means around their 10% and 90% points. Its count includes its share of the bonds, so a formally empty shell has one too.", "Energies are from the Fermi level, and states are counted down to −12 eV, or −17 for Y 4d and Sc 3d. A shell may have gaps between its marks, so its centre is a mean and needn't be a level. Weight in a distant band can pull a mark far out, and the centre too.", "Densities of states are of both spins, and are converged to about 5%, except beside narrow peaks and in dips. Those at the Fermi level are averaged over about 0.1 eV, so beside a steep edge they take in its tail.", "The rest of the states lies in shells that aren't named, such as most elements' outer s, or in no orbital, as between the atoms. Most metals' empty p shells aren't projected on, so their neighbours' counts and shares take in part of that weight.", "The d shells of Y and Sc are wide enough to take in part of the neighbours' states, so their weight in the filled states and at the Fermi level can be too high."], "structure": {"cell": {"a": 3.257, "c": 8.563}, "sites": [["Y", "1a", 0, 0, 0], ["Sc", "2h", 0.5, 0.5, 0.3234], ["Ru", "1b", 0, 0, 0.5]], "relaxed_in": "r²SCAN", "starting_structure": "a calculated one from the Alexandria database"}, "values": {"filled_shells": {"Y 4d": {"electrons_per_atom": 2.3, "centre_eV": -0.98, "lower_mark_eV": -2.4, "upper_mark_eV": -0.1}, "Sc 3d": {"electrons_per_atom": 1.7, "centre_eV": -1.75, "lower_mark_eV": -3.2, "upper_mark_eV": -0.4}, "Ru 4d": {"electrons_per_atom": 7.5, "centre_eV": -2.22, "lower_mark_eV": -3.3, "upper_mark_eV": -1.2}}, "states_at_the_fermi_level_per_eV_per_atom": 0.97, "mean_states_per_eV_per_atom_in_ranges_from_the_fermi_level": {"−1.5 to 0 eV": 0.86, "−0.3 to 0 eV": 0.74, "0 to 0.3 eV": 1.03, "0 to 1.5 eV": 1.1}, "shares_at_the_fermi_level_percent": {"Y 4d": 47, "Sc 3d": 31, "Ru 4d": 5, "the rest": 17}, "states_at_the_fermi_level_per_eV_per_atom_of_its_element": {"Y 4d": 1.82, "Sc 3d": 0.61, "Ru 4d": 0.2}}, "ground_state": {"method": "r²SCAN", "program": "our DFT code", "energy_above_hull_meV_per_atom": 63, "magnetic_order": "none"}, "notes_on_the_results": {"notes": ["Within 1.5 eV of the Fermi level the density of states, per eV and atom and averaged over about 0.1 eV, is highest (1.56) at +1.10 eV. Within 1.5 eV of the Fermi level it is lowest (0.58) at −0.30 eV."]}, "run_times": {"this_property": ["Our DFT code, r²SCAN single point with density of states (4 atoms, 484 k-points, 3,200-point k-mesh for the density of states): 27 s on 4 vCPUs (Intel Xeon)."]}}